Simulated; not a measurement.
{"formula": "BaCuScTeSe2", "space_group": "Cmcm", "property": "electric field gradients and quadrupole couplings", "method": {"name": "r²SCAN+rVV10", "program": "dft", "known_error": "In our tests on 74 crystals, 83 quadrupole couplings of various elements lay typically 10% from the measured ones, and within 25% four times in five, though small ones can be far off."}, "notes": ["The gradients are for atoms at rest. Vzz is the tensor's principal value of largest size. A coupling is the size of eQVzz/h, for the isotope's tabulated quadrupole moment Q (Stone, IAEA, INDC(NDS)-0833, 2021).", "Spin–orbit coupling is left out, which can move the gradients at and beside Te. In our tests it moved some heavy elements' by next to nothing, and Bi's in Bi₂Se₃ by over half.", "The remaining notes are on the crystal's structure and ground state.", "r²SCAN+rVV10 puts Cu's and Ag's filled d levels too high, so such a compound's gap is typically 0.6 to 1.1 eV too narrow, and can close."], "structure": {"cell": {"a": 4.112, "b": 14.274, "c": 10.663}, "sites": [["Ba", "4c", 0, 0.2315, 0.25], ["Cu", "4c", 0, 0.5319, 0.25], ["Sc", "4a", 0, 0, 0], ["Te", "4c", 0, 0.9221, 0.25], ["Se", "8f", 0, 0.3766, 0.5576]], "relaxed_in": "r²SCAN+rVV10", "starting_structure": "a calculated one from the Open Quantum Materials Database"}, "values": {"sites": {"Ba": {"Vzz_1e21_V_per_m2": 2.66, "asymmetry": 0.06, "isotope": "137Ba", "quadrupole_coupling_size_MHz": 15.2, "highest_NQR_line_MHz": 7.59}, "Cu": {"Vzz_1e21_V_per_m2": 1.32, "asymmetry": 0.55, "Vzz_axis": "along a", "isotope": "63Cu", "quadrupole_coupling_size_MHz": 7.04, "highest_NQR_line_MHz": 3.69}, "Sc": {"Vzz_1e21_V_per_m2": 0.95, "asymmetry": 0.14, "isotope": "45Sc", "quadrupole_coupling_size_MHz": 5.03, "highest_NQR_line_MHz": 1.08}, "Te": {"Vzz_1e21_V_per_m2": -5.53, "asymmetry": 0.23}, "Se": {"Vzz_1e21_V_per_m2": 6.92, "asymmetry": 0.63}}}, "ground_state": {"method": "r²SCAN+rVV10", "program": "dft", "energy_above_hull_meV_per_atom": 40, "magnetic_order": "none"}, "notes_on_the_results": {"notes": ["By Löwdin's projections, Cu's d orbitals hold 9.80 electrons, and dxy + dx²−y² − (dxz + dyz)/2 − dz² is −0.01, with z along the axis of Vzz. These counts move charge from anions to cations, so they compare only between sites with like neighbours, and to about 0.03 electron. A positive imbalance makes Vzz more positive, but uneven p orbitals, which aren't counted, often outweigh it."]}, "run_times": {"this_property": ["r²SCAN+rVV10 single point with electric field gradients (12 atoms, 144 k-points): 38 s on 4 vCPUs (AMD EPYC).", "r²SCAN+rVV10 single point (12 atoms, 144 k-points): 47 s on 4 vCPUs (AMD EPYC).", "Together these used 5.7 vCPU-minutes."]}}